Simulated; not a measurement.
{"material": "amorphous Si₇₈B₁₃Ca₉ oxynitride with 71% N", "nominal_atomic_percent": {"B": 5.5, "Ca": 3.81, "N": 40.94, "O": 16.72, "Si": 33.03}, "how_its_cells_were_made": "The learned potential PET-MAD-S 1.6 cooled 6 melts of about 99 atoms (starting temperature 4100 to 4300 K) at 110 to 120 K/ps, with its pressure corrected to DFT's, to 45% of their starting temperature, and then to 300 K in a few ps. VASP, in r²SCAN+rVV10 without spin, then relaxed each glass's atoms and volume at 0 K. Springs kept the hot anions from pairing. So fast a quench leaves more disorder than a real glass has, and the composition may really crystallise or unmix.", "cell": "Number 3 of 6. One cell's values scatter about the glass's.", "atoms_in_the_cell": {"B": 6, "Ca": 3, "N": 42, "O": 17, "Si": 34}, "structure": {"method": "A learned potential's quench, last relaxed in r²SCAN+rVV10 by our DFT code.", "cubic_cell_side_angstrom": 10.513, "positions_angstrom": {"B": [[4.93, 4.29, 5.74], [9.51, 1.32, 2.2], [2.2, 3.32, 1.06], [1.58, 1.27, 2.59], [8.9, 3.29, 0.48], [7.34, 1.8, 8.12]], "Ca": [[4.13, 5.18, 2.98], [4.59, 10.51, 7.85], [9.2, 9.69, 6.38]], "N": [[8.29, 7.62, 2.13], [1.96, 9.95, 10.43], [2.12, 3.77, 10.11], [3.08, 6.58, 6.02], [0.67, 1.43, 9.17], [6.12, 5.94, 0.73], [9.43, 2.02, 0.91], [2.27, 4.3, 2.06], [10.26, 9.43, 8.57], [5.93, 1.76, 8.22], [7.99, 2.76, 7.21], [2.2, 1.89, 1.42], [8.44, 0.35, 2.59], [9.27, 3.45, 9.56], [8.04, 0.88, 5.33], [0.2, 1.53, 3.04], [9.67, 3.26, 5.08], [5.55, 3.92, 10.01], [10.46, 5.78, 2.44], [5.75, 8.51, 1.88], [7.27, 9.21, 4.08], [9.34, 6.89, 8.9], [6.96, 9.53, 7.71], [1.98, 8.43, 4.94], [3.53, 1.63, 9.52], [5.52, 3.53, 2.23], [1.61, 5.57, 8.15], [2.29, 0.2, 3.33], [8.66, 5.95, 4.44], [9.38, 5.18, 7.08], [10.16, 8.6, 3.53], [8.14, 1.0, 9.06], [3.46, 1.03, 5.71], [6.09, 6.77, 3.64], [7.32, 7.15, 6.46], [5.53, 1.0, 3.74], [3.87, 4.1, 6.75], [4.45, 9.11, 4.39], [1.98, 6.46, 0.38], [4.51, 3.43, 4.67], [4.0, 5.82, 8.9], [0.45, 0.76, 5.79]], "O": [[1.8, 2.94, 4.82], [3.72, 8.25, 0.14], [0.35, 7.42, 6.75], [5.82, 9.87, 9.98], [0.75, 5.59, 5.08], [2.14, 2.37, 7.33], [2.21, 10.23, 7.72], [4.23, 0.11, 1.25], [8.22, 8.99, 10.22], [6.0, 5.13, 5.75], [7.97, 4.05, 1.12], [7.31, 5.04, 8.52], [6.33, 7.09, 8.73], [4.66, 8.36, 6.86], [2.07, 8.3, 2.24], [0.24, 8.2, 0.41], [7.12, 3.14, 4.39]], "Si": [[4.99, 2.53, 9.28], [5.62, 5.67, 9.54], [2.97, 0.73, 0.45], [5.81, 8.51, 3.59], [1.3, 5.57, 1.65], [7.04, 6.21, 5.0], [9.76, 4.93, 5.28], [1.42, 6.97, 5.61], [7.23, 0.4, 3.98], [1.99, 8.27, 0.58], [2.46, 5.42, 9.68], [4.88, 9.25, 0.66], [7.98, 6.43, 7.91], [9.49, 6.87, 3.1], [7.33, 9.98, 9.28], [6.22, 8.12, 7.36], [1.39, 9.14, 3.48], [1.9, 0.81, 6.54], [1.08, 10.26, 9.0], [5.71, 2.73, 3.66], [6.35, 4.2, 1.01], [3.2, 2.83, 5.69], [9.68, 8.4, 9.74], [0.36, 2.06, 4.71], [2.02, 2.45, 9.0], [6.69, 7.09, 1.86], [3.6, 8.15, 5.54], [3.94, 0.28, 4.16], [8.62, 9.18, 2.92], [9.59, 1.73, 9.71], [8.58, 3.99, 8.14], [3.22, 5.54, 7.38], [8.16, 2.5, 5.51], [0.06, 6.24, 7.87]]}}, "density": {"method": "The volume that VASP's r²SCAN+rVV10 gave after the learned potential's quench.", "known_error": "It was 4% from the measured density (root mean square) in 45 oxide glasses and dense films.", "g_per_cm3": 2.86}, "thermal_conductivity": {"method": "Calculated by the harmonic theory of Allen and Feldman, in r²SCAN+rVV10 without spin, by our plane-wave PAW DFT code. That relaxed the cell's atoms again at its volume, to 0.003 eV/Å, and found its force constants by perturbation theory, at 500 eV and Γ. They were interpolated to 4×4×4 wavevectors, with the long-ranged forces of the Born charges. A mode's diffusivity sums its couplings to the others by the heat flux, and we gave that sum's delta function a Gaussian's standard deviation of 1.7 meV, which is four spacings of the lower half of the modes. The modes have Bose–Einstein statistics, and the structure is frozen at every temperature. Anharmonicity, the long free paths of sound waves, any electrons' heat and a film's interfaces are left out.", "known_error": "It usually reads low, and it failed its check on films. For about 55 bulk oxide glasses at room temperature, it gave a median 0.8 of the measured value, and 0.65 to 1.1 for eight in ten. About a quarter of those were measured as diffusivities, which we multiplied by our own heat capacities. For 19 oxide and nitride films the median was 0.8 too, but that range was 0.5 to 1.6, and it predicted the changes between one laboratory's films no better than assuming none. In–Zn and In–Ga–Zn oxides read 0.45 to 0.75, and no oxide of Hf or Zr could be checked. Other temperatures are nearly unchecked, and the cold values can be much lower still, as Si₃N₄'s was at 100 K.", "cautions": ["Some of these results are doubtful; see the notes after them."], "at_300_k_w_per_m_k": 1.21, "along_x_y_and_z_at_300_k_w_per_m_k": [1.33, 1.18, 1.12], "by_temperature_w_per_m_k": {"100 K": 0.471, "150 K": 0.735, "200 K": 0.94, "250 K": 1.09, "300 K": 1.21, "400 K": 1.37, "500 K": 1.47, "600 K": 1.54}, "notes_on_the_results": {"cautions": ["In this cell, some interpolated modes away from Γ are imaginary, and are left out.", "In this cell, halving or doubling the Gaussian changes the value at 100 K by 18%."]}}, "dielectric_response": {"method": "Perturbation theory in r²SCAN+rVV10 by our DFT code, on a shifted 2×2×2 mesh, with the ions' part from the harmonic modes at Γ. One soft mode can dominate that part in a cell.", "known_error": "These weren't themselves checked against measurements. In 356 oxide cells both constants were a median 2% above those of a method in VASP, whose static constant erred by about 25% against measured oxides. That one was 1.6 to 1.8 times too high for five of nine films with much La or Zr, and only 0.4 to 0.6 of the four highest measured constants, those of Nb₂O₅, SrTa₂O₆, LaLuO₃ and a bismuth borate.", "electronic_dielectric_constant": 3.64, "static_dielectric_constant": 8.35, "mean_born_charges_e": {"B": 2.19, "Ca": 2.4, "N": -2.31, "O": -1.99, "Si": 3.25}}, "run_times": ["r²SCAN+rVV10 relaxation, perturbation theory with a field and Allen–Feldman sums in our DFT code (102 atoms): 353 s on 16 vCPUs (AMD EPYC)."]}